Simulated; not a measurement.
{"formula": "SrInTaO5", "space_group": "C2/c", "property": "spin–orbit splittings at the band edges", "method": {"name": "r²SCAN with spin–orbit coupling", "program": "dft", "known_error": "In our tests on 11 semiconductors with no atom heavier than tellurium, r²SCAN's split-off energies were typically 5% under the measured ones (in Carrier and Wei, arXiv:cond-mat/0403409), while its gaps are usually too narrow, and its spin splittings have had only one test against measurement (Sakano et al., arXiv:1205.3005)."}, "notes": ["The bands, and so the gap, were made self-consistent with spin–orbit coupling, with no atom moved.", "The crystal has an inversion, which with time reversal keeps every level twofold, so no band's spins are split.", "Coordinates of k are in the reciprocal axes of the conventional cell.", "The remaining notes are on the crystal's structure and ground state.", "In a wide-gap oxide of Ti, V, Nb, Ta, Mo or W, the gap in r²SCAN is typically 0 to 15% below the measured edge of absorption, by our tests."], "values": {"r²SCAN_gap_without_the_coupling_eV": 3.3, "r²SCAN_gap_with_the_coupling_eV": 3.3, "valence_top_at": "near k = (0.27, 0.01, −0.17)", "conduction_bottom_at": "Γ", "valence_spin_splitting_meV": 0, "valence_spin_splitting_coefficient_α_eV_Å": 0, "conduction_spin_splitting_meV": 0, "conduction_spin_splitting_coefficient_α_eV_Å": 0}, "structure": {"cell": {"a": 7.091, "b": 9.601, "c": 7.678, "beta": 113.99}, "sites": [["Sr", "4e", 0, 0.3234, 0.25], ["In", "4e", 0, 0.6885, 0.25], ["Ta", "4a", 0, 0, 0], ["O", "4e", 0, 0.0516, 0.25], ["O", "8f", 0.0956, 0.196, 0.5801], ["O", "8f", 0.2068, 0.4515, 0.9198]], "relaxed_in": "r²SCAN", "starting_structure": "a guess, made by putting other elements into a known structure and scaling its cell"}, "ground_state": {"method": "r²SCAN", "program": "dft", "energy_above_hull_meV_per_atom": 105, "magnetic_order": "none"}, "notes_on_the_results": {"notes": ["Without the coupling, neither edge is a threefold level that lies clear of the other bands, so no split-off energy is given."]}, "run_times": {"this_property": ["r²SCAN+SOC single point with band energies (16 atoms, 45 k-points, with a search for the band edges over many further k-points): 22 s on 16 vCPUs (AMD EPYC)."]}}